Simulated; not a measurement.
{"material": "amorphous SiO₂/largely crystalline HfO₂ with an oxide layer of Pm", "family": "dipole layers between amorphous silica and largely crystalline hafnia", "design": {"dopant": "Pm", "codopant": null, "share": 50}, "added_cations_1e14_per_cm2": {"Pm": 7.26}, "method": "Learned potentials made this structure. NEP89 quenched the two films, and PET-MAD relaxed them, and then, with every mass set to 25 u, melted the middle of the stack at 5000 K, held it at 3200 K for 4.5 ps, cooled it to 1400 K in 9 ps and then to 100 K, and relaxed it. r²SCAN in our DFT code at 500 eV (PAW, Γ point, dipole correction) then relaxed it for up to 12 steps, towards 0.12 eV/Å. Atoms tagged 0 stayed where the potentials put them, and those tagged 2 moved as one body. The undoped stacks' and crystalline oxides' values were calculated beforehand in our DFT code, with the same PAW files. A threshold shift is the vacuum step of a blank, which is the same stack with a layer of HfO₂, less this stack's. The learned potential is poor for open 4f shells, so it melted La in place of Pm, and only the DFT relaxation tells the two apart. There Pm is trivalent, with its 4f electrons held in the core, so their levels are left out of the gap.", "check_against_measurements": "This method missed its check: for six elements, differences between mean shifts were 0.32 V off, where 0.25 was allowed and predicting no change gives 0.44. That supports a large change's direction, and not its size. The other quantities are unchecked. No measured shift was compared for Pm.", "limits": "There is no silicon channel, gate metal or fixed charge, and the layer was put at the interface by hand. The potentials have no explicit long-range electrostatics. PET-MAD's energies favour large dipoles more than r²SCAN's do, so it probably exaggerates differences between layers. The slab's free faces can set its gap. The melt's height is fixed by an assumed volume for each oxide, which the added thickness mostly repeats.", "note": "This is one small glass. Its step scatters from glass to glass by 0.6 to 1.2 V, depending on the layer, so only the mean of many is a prediction. A state's shares are as our DFT code divides it among the atoms, and another division would give other shares.", "caution": "Some of these results are doubtful; see the notes after them.", "zero_of_the_shifts": "The blank only adds HfO₂ to HfO₂, which should shift nothing, yet its vacuum step lies 0.26 ± 0.05 V from that of the stack with no layer, for an unknown cause. So the zero of these shifts is unsure by about that much, and those from the blank were mostly more negative than the measured ones.", "threshold_shift_of_all_cells_V": {"mean": -0.532, "standard_error": 0.08, "cells": 127, "mean_from_the_stack_with_no_layer": -0.267}, "r2SCAN": {"vacuum_step_hafnia_less_silica_eV": -0.31, "slab_gap_eV": 3.858, "highest_filled_state_shares": {"O": 0.95, "Si": 0.0, "Hf": 0.04, "Pm": 0.0}, "lowest_empty_state_shares": {"O": 0.45, "Si": 0.0, "Hf": 0.41, "Pm": 0.14}, "threshold_shift_V": -1.512, "largest_force_left_eV_per_angstrom": 0.114, "dopants": {"Pm": {"effective_coordination_number": 5.35, "oxygen_bond_angstrom": 2.361, "share_of_its_oxygens_on_Si": 0.42, "share_of_its_oxygens_on_Hf": 0.67}}, "Si_O_Si_bridges": 41, "oxygens_on_one_Si": 14, "O_O_bonds": 0}, "structure_from_the_learned_potentials": {"cell_angstrom": [10.5, 10.5, 29.0], "elements": "O O Si O O O O O O Si Si Si Si O O Si O Si O O O Si Si O O Si O O Si O O O O Si O Si Si O O Si O O O O O O O O Si O O O Si O O O O Si Si Si Si O Si Si O O O O O Si O O Hf O O Hf O Hf Hf O O O Hf Hf O O Hf O Hf O Hf O O O Hf O Hf O O O O O Hf O O O O O O O O O O O O O O O O Hf O O Hf Hf O O O Hf O O Hf Hf O O O Hf O O Hf Hf O Hf Hf Hf Pm O Pm Pm O O Pm O O O Pm Pm O Pm O O O O Pm O", "tags": "11001001010010001110111011101010100111100110100101100101011000010011101021212121212121112222221211111221222211121111211111121122221122221221212211111111111111111111", "positions_angstrom": [[3.942, 1.382, 12.947], [6.353, 0.551, 12.018], [0.344, 5.976, 6.026], [9.718, 9.804, 5.215], [3.933, 4.023, 10.439], [4.152, 6.838, 7.713], [7.251, 0.693, 5.099], [0.616, 2.287, 10.284], [0.529, 8.757, 7.334], [6.805, 1.148, 10.573], [0.458, 9.596, 8.706], [3.5, 6.407, 6.286], [4.618, 7.676, 10.988], [6.832, 5.11, 6.576], [0.654, 3.058, 7.758], [5.507, 4.121, 6.445], [6.934, 10.393, 9.567], [9.422, 8.476, 11.057], [7.716, 5.563, 8.922], [6.113, 8.684, 7.719], [2.934, 2.195, 8.89], [4.397, 2.994, 9.275], [7.327, 6.059, 10.403], [4.323, 5.068, 5.83], [0.395, 7.864, 11.485], [1.607, 7.487, 10.418], [9.86, 3.582, 12.035], [5.189, 3.599, 7.953], [1.298, 2.026, 8.803], [5.562, 2.706, 5.573], [5.714, 6.518, 10.546], [8.28, 10.356, 7.303], [8.275, 1.892, 10.628], [6.818, 10.139, 7.986], [4.544, 0.043, 5.183], [5.502, 1.158, 13.282], [5.023, 9.647, 15.782], [4.111, 6.11, 13.57], [9.671, 9.392, 9.724], [5.759, 1.071, 5.736], [3.595, 9.379, 7.334], [3.061, 7.203, 11.166], [5.593, 2.128, 10.05], [9.48, 6.137, 6.956], [7.668, 3.182, 19.444], [8.721, 3.647, 7.307], [3.735, 7.748, 5.324], [1.688, 8.866, 9.53], [0.486, 8.895, 5.7], [0.915, 9.04, 16.79], [8.391, 7.253, 10.7], [1.92, 6.02, 6.504], [4.563, 8.34, 8.137], [3.489, 9.656, 16.272], [1.916, 9.595, 5.255], [7.437, 4.962, 11.562], [0.292, 7.362, 5.13], [5.256, 7.256, 13.78], [9.771, 2.127, 11.296], [8.717, 0.44, 5.831], [3.476, 9.358, 5.705], [0.119, 4.393, 5.548], [10.071, 3.192, 6.542], [2.116, 9.004, 15.668], [9.642, 1.796, 5.83], [0.574, 0.648, 8.33], [1.21, 6.067, 9.824], [6.593, 6.354, 13.898], [8.119, 0.627, 15.075], [8.234, 5.179, 7.444], [8.871, 8.908, 12.497], [5.866, 0.78, 7.332], [6.662, 5.946, 22.374], [8.478, 6.0, 17.786], [4.914, 7.06, 22.083], [2.358, 5.501, 14.732], [6.661, 4.573, 23.846], [4.127, 3.358, 17.286], [1.415, 3.283, 23.474], [0.685, 1.296, 18.111], [3.164, 4.574, 23.845], [5.87, 10.135, 17.073], [8.414, 8.533, 23.47], [1.403, 5.098, 19.478], [1.416, 9.788, 21.887], [9.455, 7.639, 15.351], [4.896, 10.292, 19.53], [9.035, 2.48, 16.886], [3.162, 5.946, 22.372], [3.163, 9.823, 23.846], [10.163, 0.7, 22.37], [10.163, 4.576, 23.847], [3.164, 2.133, 23.901], [6.664, 7.383, 23.899], [7.205, 1.237, 16.672], [1.415, 4.537, 21.89], [9.432, 1.926, 18.889], [10.16, 5.93, 20.303], [8.456, 4.732, 14.819], [8.134, 0.437, 18.264], [2.836, 2.188, 16.13], [8.412, 4.538, 21.891], [8.414, 3.282, 23.474], [6.117, 2.913, 16.468], [10.164, 2.135, 23.898], [3.162, 7.382, 23.896], [4.914, 1.811, 22.084], [10.164, 7.386, 23.898], [2.277, 7.482, 15.194], [0.505, 1.998, 14.972], [3.066, 5.897, 20.264], [8.412, 9.787, 21.886], [1.126, 6.482, 18.119], [6.4, 8.758, 19.617], [2.322, 3.728, 18.223], [4.152, 4.941, 16.102], [8.413, 7.062, 22.082], [10.265, 3.789, 18.905], [5.139, 4.373, 18.767], [5.77, 2.972, 20.029], [6.809, 5.852, 20.268], [6.598, 0.832, 20.337], [8.178, 9.605, 19.791], [6.663, 0.697, 22.373], [0.975, 5.726, 13.259], [3.2, 0.556, 20.286], [10.163, 9.826, 23.84], [1.414, 8.533, 23.47], [4.913, 9.784, 21.889], [1.415, 1.814, 22.083], [8.518, 5.076, 19.589], [0.831, 2.917, 16.829], [4.914, 4.535, 21.888], [6.664, 2.133, 23.9], [6.664, 9.824, 23.845], [4.914, 8.53, 23.472], [9.526, 8.524, 18.811], [8.413, 1.814, 22.082], [3.163, 0.697, 22.374], [2.406, 1.732, 14.276], [1.413, 7.063, 22.081], [10.073, 7.351, 17.276], [10.162, 5.948, 22.374], [4.914, 3.282, 23.472], [6.786, 5.199, 16.122], [3.693, 8.793, 19.002], [5.319, 4.342, 12.383], [9.18, 6.31, 13.356], [0.995, 4.67, 15.921], [1.784, 10.104, 14.469], [4.886, 6.834, 19.318], [2.654, 3.637, 13.599], [5.286, 8.161, 15.152], [4.536, 8.674, 9.725], [1.597, 4.474, 11.432], [8.893, 2.683, 14.124], [9.896, 0.482, 20.254], [9.881, 9.85, 14.321], [10.015, 1.044, 12.457], [6.271, 2.574, 13.564], [5.446, 0.234, 14.642], [5.141, 8.214, 12.436], [1.46, 9.827, 19.271], [4.909, 1.798, 18.684]]}, "structure_after_r2SCAN": {"cell_angstrom": [10.5, 10.5, 29.0], "elements": "O O Si O O O O O O Si Si Si Si O O Si O Si O O O Si Si O O Si O O Si O O O O Si O Si Si O O Si O O O O O O O O Si O O O Si O O O O Si Si Si Si O Si Si O O O O O Si O O Hf O O Hf O Hf Hf O O O Hf Hf O O Hf O Hf O Hf O O O Hf O Hf O O O O O Hf O O O O O O O O O O O O O O O O Hf O O Hf Hf O O O Hf O O Hf Hf O O O Hf O O Hf Hf O Hf Hf Hf Pm O Pm Pm O O Pm O O O Pm Pm O Pm O O O O Pm O", "tags": "11001001010010001110111011101010100111100110100101100101011000010011101021212121212121112222221211111221222211121111211111121122221122221221212211111111111111111111", "positions_angstrom": [[4.265, 1.705, 12.871], [6.6, 0.705, 11.96], [0.344, 5.976, 6.026], [9.718, 9.804, 5.215], [3.848, 4.014, 10.365], [4.152, 6.838, 7.713], [7.251, 0.693, 5.099], [0.726, 2.363, 10.235], [0.529, 8.757, 7.334], [6.902, 1.254, 10.468], [0.458, 9.596, 8.706], [3.5, 6.407, 6.286], [4.676, 7.817, 10.995], [6.832, 5.11, 6.576], [0.654, 3.058, 7.758], [5.507, 4.121, 6.445], [6.952, 10.428, 9.553], [9.366, 8.516, 10.989], [7.725, 5.597, 8.913], [6.113, 8.684, 7.719], [2.984, 2.133, 8.793], [4.388, 2.98, 9.242], [7.29, 6.059, 10.404], [4.323, 5.068, 5.83], [0.371, 8.055, 11.528], [1.647, 7.644, 10.533], [9.891, 3.768, 11.807], [5.189, 3.599, 7.953], [1.348, 2.013, 8.757], [5.562, 2.706, 5.573], [5.721, 6.646, 10.477], [8.28, 10.356, 7.303], [8.357, 2.018, 10.355], [6.818, 10.139, 7.986], [4.544, 0.043, 5.183], [5.819, 1.409, 13.191], [5.159, 9.936, 15.616], [4.497, 6.288, 13.352], [9.61, 9.333, 9.606], [5.759, 1.071, 5.736], [3.595, 9.379, 7.334], [3.105, 7.433, 11.276], [5.611, 2.176, 10.031], [9.48, 6.137, 6.956], [7.883, 3.51, 19.062], [8.721, 3.647, 7.307], [3.735, 7.748, 5.324], [1.692, 8.985, 9.582], [0.486, 8.895, 5.7], [1.143, 9.355, 16.51], [8.46, 7.16, 10.778], [1.92, 6.02, 6.504], [4.563, 8.34, 8.137], [3.59, 10.136, 15.853], [1.916, 9.595, 5.255], [7.257, 4.925, 11.51], [0.292, 7.362, 5.13], [5.553, 7.505, 13.674], [9.79, 2.294, 11.122], [8.717, 0.44, 5.831], [3.476, 9.358, 5.705], [0.119, 4.393, 5.548], [10.071, 3.192, 6.542], [2.249, 9.361, 15.31], [9.642, 1.796, 5.83], [0.574, 0.648, 8.33], [1.276, 6.244, 9.885], [6.965, 6.796, 13.949], [8.386, 0.87, 14.805], [8.234, 5.179, 7.444], [8.767, 9.076, 12.348], [5.866, 0.78, 7.332], [6.876, 6.286, 21.96], [8.665, 6.328, 17.404], [5.127, 7.399, 21.669], [2.583, 5.865, 14.414], [6.874, 4.912, 23.432], [4.348, 3.721, 16.963], [1.628, 3.622, 23.06], [0.874, 1.629, 17.7], [3.378, 4.913, 23.431], [5.921, 10.448, 16.954], [8.627, 8.872, 23.056], [1.629, 5.428, 19.141], [1.629, 10.127, 21.474], [9.775, 7.957, 15.021], [5.093, 10.605, 19.123], [9.125, 2.794, 16.51], [3.375, 6.286, 21.958], [3.376, 10.162, 23.432], [10.377, 1.039, 21.956], [10.376, 4.915, 23.433], [3.377, 2.472, 23.487], [6.877, 7.722, 23.485], [7.334, 1.496, 16.313], [1.628, 4.876, 21.477], [9.598, 2.238, 18.464], [10.36, 6.241, 19.905], [8.748, 4.962, 14.627], [8.325, 0.719, 17.864], [3.05, 2.529, 15.838], [8.625, 4.877, 21.478], [8.627, 3.622, 23.06], [6.301, 3.212, 16.159], [10.377, 2.474, 23.484], [3.376, 7.721, 23.483], [5.127, 2.15, 21.67], [10.377, 7.725, 23.484], [2.508, 7.867, 14.787], [0.724, 2.504, 14.642], [3.296, 6.237, 19.878], [8.625, 10.126, 21.472], [1.363, 6.819, 17.795], [6.604, 9.049, 19.267], [2.556, 4.057, 17.928], [4.372, 5.271, 15.764], [8.626, 7.401, 21.669], [10.477, 4.113, 18.452], [5.404, 4.8, 18.381], [5.981, 3.364, 19.663], [7.034, 6.198, 19.874], [6.817, 1.143, 19.927], [8.37, 9.918, 19.409], [6.876, 1.036, 21.96], [1.122, 5.925, 13.025], [3.383, 0.893, 19.865], [10.376, 10.165, 23.426], [1.628, 8.872, 23.056], [5.126, 10.124, 21.475], [1.628, 2.153, 21.67], [8.723, 5.396, 19.202], [1.06, 3.338, 16.545], [5.128, 4.874, 21.475], [6.877, 2.472, 23.486], [6.877, 10.163, 23.431], [5.127, 8.87, 23.059], [9.755, 8.849, 18.476], [8.626, 2.153, 21.669], [3.376, 1.036, 21.961], [2.569, 2.021, 14.049], [1.626, 7.402, 21.668], [10.316, 7.672, 16.97], [10.376, 6.287, 21.961], [5.128, 3.621, 23.058], [7.062, 5.411, 15.882], [3.882, 9.108, 18.615], [5.178, 4.299, 12.278], [9.342, 6.572, 13.267], [1.304, 5.103, 15.686], [1.806, 10.448, 14.13], [5.106, 7.193, 19.031], [2.892, 3.936, 13.265], [5.387, 8.445, 15.032], [4.516, 8.762, 9.694], [1.579, 4.56, 11.307], [9.067, 2.93, 13.93], [10.114, 0.818, 19.84], [9.961, 10.065, 13.958], [9.981, 1.241, 12.307], [6.578, 2.822, 13.411], [5.815, 0.536, 14.582], [5.343, 8.458, 12.338], [1.654, 10.246, 18.887], [5.083, 2.21, 18.377]]}, "notes_on_the_results": {"known_limit": "Where our DFT code holds a lanthanide's 4f shell in the core, it uses pslibrary's PAW files with an added f projector. That projector was set by agreement with VASP, so a repeat in VASP isn't wholly independent. "}, "run_times": ["melt and quench of 2 cells with the learned potential PET-MAD, 64 runs (164 atoms): 2,072 to 5,028 s each on 4 vCPUs (AMD EPYC, Intel Xeon).", "r²SCAN relaxation in our DFT code, 128 runs (164 atoms): 156 to 1,005 s each on 16 vCPUs (AMD EPYC, Intel Xeon).", "HSE06 single point in our DFT code, 4 runs (164 atoms): 430 to 716 s each on 16 vCPUs (AMD EPYC, Intel Xeon)."]}